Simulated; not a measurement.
{"property": "XPS core-level shifts at a defect", "host": "cuprite Cu₂O", "formula": "Cu2O", "space_group": "Pn-3m", "defect": "Na on a site of Cu next to a vacancy of Cu", "symbol": "Na_Cu–v_Cu(-1)", "charge": -1, "series": ["Core-level shifts of Na in cuprite Cu₂O", "Core-level shifts of the host's atoms around a guest on a site of Cu next to a vacancy of Cu in cuprite Cu₂O"], "method": "Every value is calculated by DFT, and not measured, in the plane-wave PAW program VASP 6.6.1. The cell has 120 sites, on a lattice from r²SCAN in our DFT code, with one mean-value k-point, a cutoff of 410 eV, a finer grid for the density than usual and the PAW files Cu, Na_pv and O. The start is the lowest state of this charge in an earlier search of many sites, shapes and spins, in r²SCAN and HSE06. Its relaxation is in the meta-GGA r²SCAN, as a closed shell. That state's bonds, charges and core levels are used to choose at most three atoms, within 5.5 Å of the defect. On that structure, r²SCAN, the screened hybrid HSE06 and the GGA PBEsol give each one's binding energy as the difference of two total energies (ΔSCF), without and with a whole core hole. Its electron leaves the cell, the valence electrons relax, and the atoms and the other core electrons are held. The hole has no spin, and there is no spin–orbit coupling. Such an energy holds a constant of the PAW file, so only its shift is given, from a reference in the same supercell. Our own code aligns each cell with the perfect one by its far atoms' core levels, and takes out the potential of a charged defect's images, as Kumagai and Oba's point charges (Phys. Rev. B 89, 195205) in the crystal's calculated static permittivity. Bader charges are from critic2, with the smooth valence density summed in the whole density's basins, so they can differ from all-electron ones. The warm-ups start from neutral atoms' density, which in a charged cell draws a harmless warning from VASP's mixer (BRMIX).", "definitions": "A positive shift is to a higher binding energy. It's that between two peaks of one sample, with one Fermi level, in the limit of few defects. A defect that moves the Fermi level also moves all the peaks together, which isn't counted. A charged defect's own potential is counted, with no screening by free carriers or by a nearby defect of the other sign. The initial-state part is from the Kohn–Sham core level in the ground state, and the screening part is the rest, which is negative where the electrons screen the hole better than at the reference. The final state is the one that an SCF with a closed shell reached, and there are no satellites, widths or intensities. Few atoms lie beside a dilute defect, so a shift doesn't show that its peak could be seen. A small v is a vacancy.", "lab_check": "This method missed its lab check, whose mark was a mean miss of 25%. On 36 shifts of a host's atom with one or two known bonds changed, r²SCAN's mean miss was 0.63 eV, or 56% of the measured shifts' mean size (59% in HSE06 and 52% in PBEsol). Of the 34 that were measured at 0.3 eV or more, it gave 33 the right sign and 1 almost no shift, but it gave the smaller shift of Si–H in silicon the wrong sign. All are lines of O, C, Si, Ge or As, so no metal's line was checked, and none was measured at a lone defect in a bulk crystal. They are of the same bond at a surface, at an interface or in a film, where its strain, screening and charge differ. Our shift was too large in 13 of the 14 where our defect was charged (mostly O–H), and too small in 15 of the 22 where it was neutral. On 6 shifts between two forms of a guest, mostly in heavily doped or implanted samples, r²SCAN's mean miss was 2.55 eV (89%), with every sign right. Most of that miss is from two shifts in SiO₂ between forms of opposite charge, which it made about 2.5 times too large.", "known_error": "In our tests in r²SCAN, a cell about twice as large moved 35 shifts at 16 charged defects by a mean 0.02 eV (1.5% of their mean size) and at most 0.08, and 12 shifts at 6 neutral ones by a mean 0.04 eV (6%) and at most 0.15, at a deep defect in silicon. A cutoff of 600 eV with harder PAW files for the light elements moved 20 shifts by a mean 0.01 eV (0.7%). Like atoms' core levels in the perfect cells differ by up to 0.04 eV, and mostly by under 0.01, so a shift of under 0.1 eV means little. Searching 61 defects again, with three times the random moves, found a lower state at 7 of their 183 stable charges (4%).", "lines": [{"line": "Na 1s", "atom": "Na1", "which": "the defect's own Na", "neighbours_in_r²SCAN": "4 O at 2.25 to 2.26 Å and 4 Cu at 2.82 to 2.83 Å", "Bader_charge_in_r²SCAN_e": 0.85, "against": "the line of Na_Cu(0) in the same crystal", "shift_eV": {"r²SCAN": -1.02, "HSE06": -1.24, "PBEsol": -0.93}, "agreement_between_methods": "The three methods agree on the sign. They span 0.31 eV, or 29% of their mean size.", "parts_in_r²SCAN_eV": {"initial_state": -1.21, "screening": 0.19}, "alignment_and_images_included_in_r²SCAN_eV": -0.55, "reference_sites_in_r²SCAN": [{"neighbours": "2 O at 2.10 Å", "Bader_charge_e": 0.84}]}, {"line": "O 1s", "atom": "O2", "which": "the O whose bonds the defect changes most, or one of several such, which is on or near a site of its own, 1.7 Å from the nearest part of the defect", "neighbours_in_r²SCAN": "3 Cu at 1.82 to 1.83 Å and 1 Na at 2.26 Å", "Bader_charge_in_r²SCAN_e": -1.11, "against": "the line of O in the perfect crystal", "shift_eV": {"r²SCAN": -1.41, "HSE06": -1.51, "PBEsol": -1.39}, "agreement_between_methods": "The three methods agree on the sign. They span 0.12 eV, or 8% of their mean size.", "parts_in_r²SCAN_eV": {"initial_state": -1.37, "screening": -0.04}, "alignment_and_images_included_in_r²SCAN_eV": -0.57, "reference_sites_in_r²SCAN": [{"neighbours": "4 Cu at 1.84 Å", "Bader_charge_e": -1.1}]}, {"line": "Cu 2p", "atom": "Cu14", "which": "of the Cu at and around the defect, the one with the largest initial-state shift, which is on or near a site of its own, 2.9 Å from the nearest part of the defect", "neighbours_in_r²SCAN": "2 O at 1.83 to 1.86 Å", "Bader_charge_in_r²SCAN_e": 0.53, "against": "the line of Cu in the perfect crystal", "shift_eV": {"r²SCAN": -0.55, "HSE06": -0.6, "PBEsol": -0.53}, "agreement_between_methods": "The three methods agree on the sign. They span 0.07 eV, or 12% of their mean size.", "parts_in_r²SCAN_eV": {"initial_state": -0.55, "screening": 0.0}, "alignment_and_images_included_in_r²SCAN_eV": -0.55, "reference_sites_in_r²SCAN": [{"neighbours": "2 O at 1.84 Å", "Bader_charge_e": 0.55}]}], "structure_in_r²SCAN": {"shape": "One Na lies between the sites, with 4 O at 2.25 to 2.26 Å and 4 Cu at 2.82 to 2.83 Å. A 2-fold site of Cu is empty, 1.50 Å from the Na. A 2-fold site of Cu is empty, 1.51 Å from the Na. The two empty sites are 3.00 Å apart.", "largest_force_eV_per_Å": 0.02, "triplet_above_the_closed_shell_at_this_structure_and_k_point_eV": 1.06, "nearest_and_most_shifted_atoms": {"columns": "atom, x, y and z (Å from the defect's middle), Bader charge (e), and initial-state shift (eV; Cu 2p, Na 1s and O 1s) from its own site in the perfect crystal, or for one of the defect's own atoms from its reference", "rows": ["Na1 -0.011 -0.002 0.004 +0.85 -1.21", "O2 1.058 0.012 -1.982 -1.11 -1.37", "O3 1.060 -0.008 1.982 -1.11 -1.37", "O4 -1.056 -1.996 0.005 -1.11 -1.37", "O5 -1.056 2.000 -0.007 -1.11 -1.37", "Cu6 -2.299 1.231 1.097 +0.52 -0.48", "Cu7 -2.298 -1.229 -1.103 +0.52 -0.49", "Cu8 2.301 1.096 1.208 +0.52 -0.49", "Cu9 2.298 -1.095 -1.211 +0.52 -0.49", "Cu10 2.087 1.039 -3.078 +0.54 -0.46", "Cu11 2.086 -1.036 3.078 +0.54 -0.46", "Cu12 -2.086 -3.102 1.017 +0.54 -0.45", "Cu13 -2.088 3.107 -1.018 +0.54 -0.45", "Cu14 0.070 -1.027 -3.117 +0.53 -0.55", "Cu15 0.069 1.030 3.115 +0.53 -0.54", "Cu16 -0.070 -3.138 -1.027 +0.53 -0.54", "Cu17 -0.070 3.142 1.026 +0.53 -0.55"]}, "references": {"Na_Cu(0)": "One Na lies on a 2-fold site of Cu, with 2 O at 2.10 Å."}, "primitive_cell_Å": ["4.2470 0.0000 0.0000", "0.0000 4.2470 0.0000", "0.0000 0.0000 4.2470"], "supercell_matrix": [[-2, 1, 2], [2, -2, 1], [2, 1, 2]], "nearest_image_Å": 12.7}, "run_times": ["r²SCAN relaxation in VASP, with core levels and a triplet's single point, 2 runs (119 to 120 atoms): 956 to 2,982 s each on 16 vCPUs (AMD EPYC, Intel Xeon).", "r²SCAN relaxation of the perfect cell in VASP, with core levels (120 atoms): 454 s on 16 vCPUs (AMD EPYC).", "r²SCAN single point in VASP, and its Bader charges in critic2, 3 runs (119 to 120 atoms): 458 to 516 s each on 16 vCPUs (AMD EPYC, Intel Xeon).", "r²SCAN single points without a core hole and with each, in VASP, from a semilocal warm-up, 4 runs (119 to 120 atoms): 548 to 1,466 s each on 16 vCPUs (AMD EPYC, Intel Xeon).", "HSE06 single point without a core hole, in VASP, from a semilocal warm-up, 3 runs (119 to 120 atoms): 1,658 to 2,066 s each on 16 vCPUs (AMD EPYC).", "HSE06 single point with a core hole, in VASP, from a semilocal warm-up, 6 runs (119 to 120 atoms): 1,105 to 2,310 s each on 16 vCPUs (AMD EPYC, Intel Xeon).", "PBEsol single points without a core hole and with each, in VASP, from a semilocal warm-up, 4 runs (119 to 120 atoms): 308 to 852 s each on 16 vCPUs (AMD EPYC, Intel Xeon).", "PBEsol single point without a core hole, in VASP, from a semilocal warm-up (120 atoms): 175 s on 16 vCPUs (AMD EPYC)."]}